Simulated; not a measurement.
{"formula": "Cu2FeInS4", "space_group": "I-42m", "property": "magnetic ordering temperature, exchange couplings and magnons", "method": {"name": "r²SCAN linear response, with a classical Monte Carlo", "program": "The DFT code and UppASD 6.0.2", "known_error": "On insulators it came within a fifth of the measured ordering temperature for 10 of 16 in our first test, but within a quarter for only 3 of 11 in a second, where it gave 0.5 to 5 times the measured one."}, "notes": ["These values belong to the calculated collinear order, which may well not be the real one, and another order would have others.", "The spins are turned slightly, with all the electrons free to relax, and the energy is mapped on E = −Σ J e·e over pairs of unit vectors, so a positive J favours parallel spins.", "The response is on a k-mesh of 98 points, with 172 empty bands and a smearing of 0.05 eV.", "The model leaves out anisotropy, which can hold a collinear order against a small gain.", "The Curie–Weiss temperature is much rougher than an ordering temperature, and can have the wrong sign where couplings compete.", "A coupling's neighbours are the number of such pairs that an atom of its first site has, on average.", "With the same couplings, quantum spins S would have mean-field and Curie–Weiss temperatures (S + 1)/S times as large as these classical ones.", "For Cr, Mn, Fe and Ni, r²SCAN's couplings are about 1.1 to 1.7 times too strong (judging by Alaei et al., arXiv:2504.15764). Classical spins order too low, which partly hides that in the temperature.", "The remaining notes are on the crystal's structure and ground state.", "r²SCAN can choose the wrong magnetic order, or give one to a crystal that really has none."], "caution": "Some of these results are doubtful; see the notes after them.", "structure": {"cell": {"a": 5.418, "c": 10.717}, "sites": [["Cu", "4d", 0, 0.5, 0.25], ["Fe", "2a", 0, 0, 0], ["In", "2b", 0, 0, 0.5], ["S", "8i", 0.234, 0.234, 0.1324]], "relaxed_in": "r²SCAN", "starting_structure": "a calculated one from the Alexandria database"}, "values": {"neel_temperature_K": null, "mean_field_temperature_K": null, "curie_weiss_temperature_K": -352, "model_keeps_the_order": false, "magnon_bandwidth_meV": null, "mean_spins_with_what_they_induce_μB": {"Fe": 4.78}, "chief_couplings": [{"pair": "Fe–Fe", "distance_Å": 5.42, "neighbours": 2, "spins": "opposed", "J_meV": -4.77}, {"pair": "Fe–Fe", "distance_Å": 5.42, "neighbours": 2, "spins": "parallel", "J_meV": -3.3}, {"pair": "Fe–Fe", "distance_Å": 6.59, "neighbours": 8, "spins": "half opposed", "J_meV": -5.85}, {"pair": "Fe–Fe", "distance_Å": 7.66, "neighbours": 4, "spins": "opposed", "J_meV": -6.04}, {"pair": "Fe–Fe", "distance_Å": 10.1, "neighbours": 16, "spins": "half opposed", "J_meV": {"from": -0.51, "to": -0.37}}]}, "ground_state": {"method": "r²SCAN", "program": "dft", "energy_above_hull_meV_per_atom": 21, "magnetic_order": "antiferromagnetic"}, "notes_on_the_results": {"notes": ["In this calculation it is an insulator, with a gap of 0.40 eV. That is judged on a k-mesh, between whose points so narrow a gap may close.", "All of one atom's couplings add up to: Fe +26.4 meV. In such a sum each counts as positive where it favours this order. The model fades them out between 7 and 14 Å, and each sum is of the faded ones, though the chief couplings are given whole. Pairs that the crystal's symmetry relates have different couplings in this order, which no Heisenberg model on a rigid lattice would give. The couplings are therefore averaged, and then add up to: Fe +23.6 meV. In the model, parallel spins lie 57 meV per spin above this order, with the structure held.", "Cooled in UppASD, the model ends in a spiral or canted state, 3.8 meV per spin below this order. That gain is 24.5% of the cooled state's energy. In that state the Fe–Fe pairs at 6.59 Å that are parallel in this order have a mean cosine of −0.38, and the Fe–Fe pairs at 6.59 Å that are opposed in this order have a mean cosine of −0.34. That is for the averaged couplings. With those that were calculated, a small turn lowers this order's energy markedly, so a canted state or another order may lie lower.", "In a classical Monte Carlo (UppASD) the cooled state orders at 67 K, against 117 K in mean field. Since that state isn't the collinear order that was calculated, neither of its temperatures is given as a value. Couplings from small turns may not hold so far from the calculated order, so they suggest only that turning some spins would lower it.", "In our tests this response put near neighbours' couplings up to about 4 meV too far in favour of the order that it started from. With couplings as weak as these, that can decide whether the order is stable, and raise its temperature and its magnons' energies and speeds.", "The remaining notes are on the crystal's structure and ground state.", "A non-collinear magnetic order, of which none was calculated, is likely to be lower.", "Without a U, the gap in r²SCAN of a compound with moments on an open d shell can be several times too narrow."]}, "run_times": {"this_property": ["r²SCAN single point (16 atoms, 64 k-points, spin-polarised, light settings): 7 s on 16 vCPUs (AMD EPYC).", "r²SCAN single point with exchange couplings (16 atoms, 98 k-points, spin-polarised): 6.3 min on 16 vCPUs (AMD EPYC).", "UppASD, classical Heisenberg Monte Carlo temperature scan with the model's ground state (2 spins and 70 couplings per cell, supercells of some thousands of spins): 70 s on 16 vCPUs (AMD EPYC).", "Together these used 2.0 vCPU-hours."]}}